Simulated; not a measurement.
{"property": "core-level binding energies and their shifts (XPS)", "surface": "amorphous HfO₂ with 6.7 F per nm²", "species": "Mo(CO)6 (hexacarbonylmolybdenum), adsorbed whole. 1 of its O is bonded to 1 Hf of the surface.", "structure_from": "r²SCAN+rVV10 in our DFT code relaxed it, after a search with a learned potential. It's the lowest structure found in which the adsorbate stays whole, and its reactions, which may lead lower, weren't searched for. In that functional it lies at -0.98 eV from the clean slab and the free adsorbate.", "series": ["Core levels after adsorption of compounds of Mo on amorphous HfO₂ with 6.7 F per nm², changing the ligands"], "slab": "The slab was cut from a glass that the learned potential PET-MAD-S 1.6 quenched from the melt, and that r²SCAN+rVV10 relaxed to zero stress. Its lower part is held, and carries three split water molecules. That potential placed the water, and annealed the slab, and r²SCAN+rVV10 then chose among several forms. The top's F atoms took the places of the hydroxyls from four split water molecules. Here its cell has 61 O, 28 Hf, 8 F, 6 H, Mo and 6 C in all, on 1.19 nm², which makes 0.84 of the added species per nm². This is one patch of 1.2 nm² of one glass, whose sites differ from each other and from other patches'. The clean face is metastable, as a rearranged form of a slab of 97 atoms lies about 0.3 eV lower in r²SCAN+rVV10.", "definition": "A binding energy is the energy that takes one electron out of that atom's core shell, with the other electrons relaxed and the nuclei held, as in the main line of an X-ray photoelectron spectrum (XPS). It counts from the clean face's vacuum level, with the substrate's own lines held where they are on the clean face, as spectra are aligned in practice. A measured spectrum counts from the sample's Fermi level, and so lies several eV lower, so it's the distances between the lines here, the substrate's included, that compare with one. A shift is this line less the other, so that a positive one is a higher binding energy. Its initial-state part is the change in the depth of the shell's Kohn–Sham level without a hole, and its final-state part is the rest, which is negative where the hole is better screened. Satellites, multiplets and vibrations are left out.", "method": "Plane-wave PAW DFT in VASP 6.6.1, in r²SCAN, HSE06 and PBEsol, all on that one structure, with a cutoff of 450 eV, real-space projectors, Gaussian smearing of 0.05 eV, the Γ point, and the Coulomb kernel cut off across the vacuum. The PAW files are O, Hf_sv_GW, F, H, Mo_sv and C. Each energy is the difference of two self-consistent total energies, with and without the hole (ΔSCF). The hole is spherical and has no spin, and the rest of the core is frozen. The runs have no spin. The electron leaves the slab. Our own classical correction turns the thin slab, with a hole in every cell, into a thick solid with one hole. It treats the hole as a charge in a layered dielectric (after Komsa and Pasquarello, Phys. Rev. Lett. 110, 095505, 2013), whose permittivity is the slab's own answer to a field in r²SCAN. With a hole the bands' fillings are held, with few or no empty bands, so VASP's warnings of too few bands and of their order are expected. The energy is minimised until a step gains under 3 meV, or for at most 16 steps (twice, if those still gain over 30), in PBEsol from the ground state's orbitals, and then in each other functional from the last one's. That aims at the state which grows out of the ground state, though where the hole pulls an empty level down, electrons can drift into it. Charges are Bader's, from critic2, and count the hole's own. They're only a rough guide to a shift, since a hole makes its atom's basin swell, and the border between two atoms of one element moves easily. So a species' gain of Bader electrons overstates what the hole draws from the slab, most of all where its atom is bonded to the surface. A bond here is a distance within about 0.4 Å of the sum of two covalent radii.", "scale": "", "known_errors": "Our lab check was on OH, water and small molecules on oxides, half of them on TiO₂. r²SCAN missed 14 measured shifts between two lines of one element in one sample by 0.30 eV on average, or 11% of their mean size (HSE06 by 0.31 eV and PBEsol by 0.29 eV), and by 1.1 at most, and had the right sign in 14 of the 14 of 0.2 eV or more. It missed 4 distances between lines of unlike elements by 0.34 eV on average, or 0.16% (HSE06 by 0.26 eV and PBEsol by 0.53 eV), and by 0.5 at most. That met our own marks. It had no case like this one, with such a species on this sort of substrate, so these values' errors may be larger. A transition metal's own line in a compound is less sure: r²SCAN missed 6 measured shifts of Ti, Cr, Fe and Co between gases by 0.45 eV on average, or 18% (HSE06 by 0.30 eV). The scale of Mo and Hf is set in a metallic crystal, and carries over to other materials less well. On such scales r²SCAN's binding energies of gases were off from measurements by -0.1 to +0.1 eV for Sn, -1.2 to -0.3 eV for Ti, -1.1 to -0.3 eV for Cr, +0.3 to +0.4 eV for Fe and +0.2 to +0.9 eV for Co (at most 0.3%), and no other element was tested. A distance between such a line and another element's has that error too, and shifts between like compounds should be surer. On the molecules by which we chose the PAW files, r²SCAN's shifts differed on average from those of all-electron PySCF, whose whole core relaxes, by 0.17 eV for Mo (3%; 4 molecules; 0.04 eV in the final-state part alone), 0.03 eV for O (2%; 8 molecules; 0.05 eV in the final-state part alone), 0.05 eV for C (1%; 10 molecules; 0.03 eV in the final-state part alone), 0.04 eV for Hf (2%; 3 molecules; 0.25 eV in the final-state part alone) and 0.03 eV for F (3%; 8 molecules; 0.01 eV in the final-state part alone). In tests on a few insulators and semiconductors, a line moved by 0.03 eV on average and 0.16 at most with the holes twice as far apart, at the same coverage (21 holes, in PBEsol); by 0.03 eV on average and 0.10 at most with a thicker slab (9 holes, in PBEsol); by 0.01 eV on average and 0.08 at most with a finer k-mesh (15 holes, in PBEsol); by 0.03 eV on average and 0.13 at most with a cutoff of 600 eV and exact projectors (9 holes, in r²SCAN). Between our thin slabs of one compound, the distance of the substrate's own lines from each other varies by up to about 0.4 eV (0.7 in SrTiO₃). No shift of a surface species from a free molecule was checked against measurements, and such a one also has the error of the face's vacuum level. The lines are for this coverage, and include the field of the species in the other cells. In three PBEsol tests outside metals, a quarter of the coverage moved a line by 0.14 to 0.37 eV, or 14 to 27% of the species' change to the vacuum level. A line also depends on its structure: bonds 0.02 Å shorter moved one molecule's Hf 4f by 0.22 eV.", "substrate": {"about": "Its own lines are of a hole on one atom near the clean slab's middle, which is only 7 Å under its outermost atoms, moved by their initial-state shifts to the mean of that element's atoms there.", "binding_energy_eV": {"Hf 4f7/2": {"r²SCAN": 21.88, "HSE06": 21.89, "PBEsol": 21.55}, "O 1s": {"r²SCAN": 535.63, "HSE06": 535.63, "PBEsol": 535.78}}, "standard_deviation_of_those_atoms'_levels_in_r²SCAN_eV": {"Hf": 0.26, "O": 0.31}, "electronic_permittivity_in_the_slab's_middle_in_r²SCAN": 4.3, "change_of_the_vacuum_level_from_the_clean_face's_in_r²SCAN_eV": -0.64}, "lines": [{"line": "Mo 3d5/2", "atom": "Mo1", "which_is": "Mo in Mo(CO)6, bonded to 6 C", "atoms_like_it_with_itself": 1, "bond_lengths_ang": {"C": [2.0, 2.04, 2.05, 2.07, 2.08, 2.09]}, "height_over_the_clean_face's_outermost_heavy_atom_ang": 1.7, "binding_energy_eV": {"r²SCAN": 234.8, "HSE06": 234.82, "PBEsol": 234.69}, "shifts": [{"from": "free Mo(CO)6's Mo bonded to 6 C", "eV": {"r²SCAN": -0.05, "HSE06": -0.02, "PBEsol": -0.11}, "initial-state_part_in_r²SCAN_eV": 0.78, "final-state_part_in_r²SCAN_eV": -0.83}], "in_r²SCAN": {"bader_charge_without_and_with_the_hole_e": [1.41, 1.13], "species'_gain_of_bader_electrons_with_the_hole": 0.06, "correction_for_the_hole's_images_already_included_eV": 3.21}}, {"line": "O 1s", "atom": "O2", "which_is": "O in Mo(CO)6, bonded to C, and to Hf of the surface", "atoms_like_it_with_itself": 1, "bond_lengths_ang": {"C": [1.16], "surface Hf": [2.38]}, "height_over_the_clean_face's_outermost_heavy_atom_ang": -0.4, "binding_energy_eV": {"r²SCAN": 539.78, "HSE06": 539.76, "PBEsol": 539.74}, "shifts": [{"from": "the substrate's own line", "eV": {"r²SCAN": 4.15, "HSE06": 4.14, "PBEsol": 3.96}, "initial-state_part_in_r²SCAN_eV": 3.51, "final-state_part_in_r²SCAN_eV": 0.64}, {"from": "free Mo(CO)6's O bonded to C", "eV": {"r²SCAN": -0.01, "HSE06": -0.03, "PBEsol": -0.06}, "initial-state_part_in_r²SCAN_eV": 0.99, "final-state_part_in_r²SCAN_eV": -1.0}], "in_r²SCAN": {"bader_charge_without_and_with_the_hole_e": [-1.2, -0.73], "species'_gain_of_bader_electrons_with_the_hole": 0.08, "correction_for_the_hole's_images_already_included_eV": 3.14}}, {"line": "C 1s", "atom": "C3", "which_is": "C in Mo(CO)6, bonded to O and Mo", "atoms_like_it_with_itself": 6, "bond_lengths_ang": {"O": [1.14], "Mo": [2.07]}, "height_over_the_clean_face's_outermost_heavy_atom_ang": 3.0, "binding_energy_eV": {"r²SCAN": 293.38, "HSE06": 293.77, "PBEsol": 293.32}, "shifts": [{"from": "free Mo(CO)6's C bonded to O and Mo", "eV": {"r²SCAN": -0.02, "HSE06": 0.01, "PBEsol": -0.08}, "initial-state_part_in_r²SCAN_eV": 0.77, "final-state_part_in_r²SCAN_eV": -0.79}], "in_r²SCAN": {"bader_charge_without_and_with_the_hole_e": [0.92, 0.4], "species'_gain_of_bader_electrons_with_the_hole": 0.06, "range_of_the_like_atoms'_initial-state_shifts_from_this_one_eV": [-0.15, 0.34], "correction_for_the_hole's_images_already_included_eV": 3.23}}, {"line": "O 1s", "atom": "O4", "which_is": "O in Mo(CO)6, bonded to C", "atoms_like_it_with_itself": 5, "bond_lengths_ang": {"C": [1.14]}, "height_over_the_clean_face's_outermost_heavy_atom_ang": 3.7, "binding_energy_eV": {"r²SCAN": 539.81, "HSE06": 539.85, "PBEsol": 539.76}, "shifts": [{"from": "the substrate's own line", "eV": {"r²SCAN": 4.18, "HSE06": 4.23, "PBEsol": 3.98}, "initial-state_part_in_r²SCAN_eV": 3.3, "final-state_part_in_r²SCAN_eV": 0.88}, {"from": "free Mo(CO)6's O bonded to C", "eV": {"r²SCAN": 0.02, "HSE06": 0.06, "PBEsol": -0.03}, "initial-state_part_in_r²SCAN_eV": 0.79, "final-state_part_in_r²SCAN_eV": -0.77}], "in_r²SCAN": {"bader_charge_without_and_with_the_hole_e": [-1.13, -0.67], "species'_gain_of_bader_electrons_with_the_hole": 0.06, "range_of_the_like_atoms'_initial-state_shifts_from_this_one_eV": [-0.18, 0.12], "correction_for_the_hole's_images_already_included_eV": 3.27}}, {"line": "Hf 4f7/2", "atom": "Hf5", "which_is": "surface Hf bonded to 3 O and 3 F, and to O of the species", "atoms_like_it_with_itself": 1, "bond_lengths_ang": {"O": [1.95, 2.01, 2.03], "F": [2.2, 2.23, 2.24], "species O": [2.38]}, "height_over_the_clean_face's_outermost_heavy_atom_ang": -2.7, "binding_energy_eV": {"r²SCAN": 22.69, "HSE06": 22.75, "PBEsol": 22.31}, "shifts": [{"from": "the substrate's own line", "eV": {"r²SCAN": 0.81, "HSE06": 0.86, "PBEsol": 0.76}, "initial-state_part_in_r²SCAN_eV": 0.68, "final-state_part_in_r²SCAN_eV": 0.13}], "in_r²SCAN": {"bader_charge_without_and_with_the_hole_e": [2.69, 2.85], "correction_for_the_hole's_images_already_included_eV": 2.71}}, {"line": "F 1s", "atom": "F6", "which_is": "surface F bonded to Hf", "atoms_like_it_with_itself": 1, "bond_lengths_ang": {"Hf": [1.96]}, "height_over_the_clean_face's_outermost_heavy_atom_ang": -1.8, "binding_energy_eV": {"r²SCAN": 690.31, "HSE06": 690.26, "PBEsol": 690.26}, "in_r²SCAN": {"bader_charge_without_and_with_the_hole_e": [-0.75, 0.02], "correction_for_the_hole's_images_already_included_eV": 2.79}}], "agreement_of_the_functionals": {"shifts_whose_sign_they_agree_on": 3, "shifts_whose_sign_they_disagree_on": 0, "other_shifts_within_0.1_eV_of_zero_in_one_or_more": 4, "their_mean_span": "0.12 eV, or 9% of the shifts' mean size"}, "clean_face's_top_atoms'_binding_energies_in_r²SCAN_eV": ["F bonded to 2 Hf, 1.6 Å deep: 691.22", "Hf bonded to 5 O and F, 3.2 Å deep: 22.53", "O bonded to 3 Hf, 2.7 Å deep: 535.73", "F bonded to Hf, 0.0 Å deep: 690.53", "Hf bonded to 6 O and F, 3.5 Å deep: 22.35", "Hf bonded to 5 F and O, 1.8 Å deep: 23.44", "Hf bonded to 3 O and 4 F, 2.7 Å deep: 22.87", "Hf bonded to 4 O and 2 F, 3.4 Å deep: 22.77"], "structure": {"about": "In Å, with z along the outward normal. The atoms with lines are numbered, and the rest of the species and the slab's nearest atoms follow.", "cell_ang": [[11.045, 0.0, 0.0], [-0.301, 10.819, 0.0], [0.0, 0.0, 27.0]], "atoms": ["Mo1 0.00 0.00 0.00", "O2 0.53 2.36 -2.02", "C3 -0.94 1.28 1.32", "O4 -1.46 1.98 2.05", "Hf5 0.11 2.65 -4.35", "F6 2.37 0.83 -3.41", "C 0.93 -1.28 -1.28", "O 1.47 -2.02 -1.97", "C -1.82 -0.36 -0.93", "O -2.84 -0.55 -1.40", "C 0.34 1.51 -1.27", "C -0.36 -1.62 1.26", "O -0.55 -2.52 1.93", "C 1.80 0.36 0.93", "O 2.80 0.57 1.43", "O -0.71 3.75 -5.73", "Hf 3.35 1.15 -5.08", "O 1.94 2.84 -5.16", "O -0.05 1.13 -5.69", "F 0.70 4.62 -3.57", "F -1.18 0.97 -3.63", "F -1.66 3.65 -3.40", "F 1.27 -2.73 -4.62", "F 2.58 -4.22 -3.35", "Hf 0.43 -4.25 -3.46", "F -1.04 -2.69 -3.21", "F -0.03 -4.53 -1.64", "O 3.70 -1.18 -5.38", "O -3.24 -1.22 -4.41", "O -2.95 2.17 -5.25", "Hf -2.59 4.30 -5.14", "O 2.49 0.60 -6.75", "Hf -1.97 0.27 -5.52", "O 5.37 0.66 -4.92", "Hf 0.66 1.28 -7.62"]}, "run_times": ["the ground state of a slab in VASP, in PBEsol and then r²SCAN and then HSE06, with its answer to a field (110 atoms): 3,157 s on 16 vCPUs (AMD EPYC).", "a core hole of a slab in VASP, in PBEsol and then r²SCAN and then HSE06, 6 runs (110 atoms): 1,791 to 2,442 s each on 16 vCPUs (AMD EPYC, Intel Xeon)."]}